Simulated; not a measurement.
{"material": "amorphous Al₂O₃", "defect": "Eu in place of Al", "method": "These results are calculated by density functional theory, in the hybrid HSE06 unless a key names another functional. The film is modelled by 6 periodic cells, with no surface, which were chosen from 8 for a low energy and a wide gap. First the learned potential PET-MAD-S 1.6 quenched them from the melt at about 60 K/ps, with springs to keep hot anions from pairing. r²SCAN then aged each by keeping whichever of over 100 local disturbances lowered it, and r²SCAN+rVV10 relaxed it to zero stress. Plain r²SCAN then relaxed its atoms once more. Each site is a random Al atom of a cell. The film only relaxes about the defect, and isn't melted or annealed with it, so an impurity that was there during growth may be bonded otherwise. Our plane-wave PAW DFT code relaxed each charge at fixed volume and spin, first in r²SCAN (500 eV) from distorted starts and from the neighbouring charges' structures, and then in HSE06 (450 eV) from the best of those, at the k-point (¼, ¼, ¼), with Γ too for the band edges. Spin–orbit coupling and zero-point motion are left out. Charged cells have Kumagai and Oba's correction, and vertical levels that of Gake et al., both in our own code, with the film's dielectric constants from perturbation theory in r²SCAN, at Γ in one to three of its cells.", "known_error": "In our tests, mostly on vacancies, H and main-group guests in oxides and nitrides, a site's thermodynamic level in HSE06 moved by 0.05 eV in VASP at the same structures (root mean square), by 0.2 in a cell four times as large, and by 0.2 with 60% more starts, which moved a mean of six sites by 0.1. Most hardly moved, and a few by 1 eV or more. Those starts moved HSE06's vertical levels by 0.4 eV, and formation energies in both HSE06 and r²SCAN by 0.2, apart from two sites in Si₃N₄. Where we compared them, HSE06's gaps of such cells lay from about 1.5 eV under measured ones (SiO₂ and AlN) to about 1 over (Nb₂O₅), so whether a level near an edge is in a real film's gap isn't settled.", "check_against_measurements": "In HSE06, eleven vertical levels in amorphous oxides were 0.9 eV from measured absorption, photoemission and detrapping energies (root mean square), which misses our bar of 0.6, though an absorption also has the attraction that these leave out. The error in a change was 1.2 eV, against 2.1 for predicting none. HSE06's thermodynamic levels in two silicate glasses failed against redox potentials in melts: under 80% of pairs were in order, and changes were worse than predicting none. A melt compensates each charge and these cells don't, and the errors follow the defect's charge, by about 1 eV for each unit.", "warnings": ["Where a relaxed state has an unpaired hole on the film's anions, its spin was only tried parallel to the 4f shell's."], "definitions": "A level is the Fermi level at which two relaxed charges are equal in energy, whatever barrier lies between them. A vertical level keeps the atoms of its first charge, and has no attraction between electron and hole. Each method's edges are its own highest filled and lowest empty levels of the same cell with nothing added. They can be tail states, and they and the film's own traps can lie on the miscoordinated atoms that a fast quench leaves. U is the level at which a charge gains an electron less that at which it loses one. It is given only at sites where every carrier is on or beside the defect, and the spin on the Eu changes in both steps with no bond between anions made or broken, so its mean needn't be the difference of the mean levels. A carrier counts as spread if under about half of it lies in a sphere of 15 atoms' volume. So small a cell can't hold a shallow, hydrogen-like state. A state with no unpaired electron is spin-restricted. Each method has its own state of each charge, which is the lowest that it found, except that one with a spread carrier has to be 0.7 eV lower to count, and one with a carrier trapped elsewhere 0.5 eV. Charges that weren't tried can be lower, as the film itself can trap further carriers. A bond is any contact within 0.45 Å of the covalent radii's sum that no third atom bridges at over 80°. Formation energies have the Fermi level at the method's own valence edge, and exchange atoms with distorted bcc Eu and fcc Al. They leave out what the glass itself gained, where undoing the defect shows a gain. If the Eu held all the change, its formal valence would be the charge plus 3. An atom's spin or share is that in its Voronoi cell.", "charges_tried": ["+1", "0", "−1"], "site": "3 of 6", "place_angstrom": [10.46, 4.06, 10.46], "bonds_of_the_Al_that_was_there_in_r2scan": "O at 1.74, O at 1.77, O at 1.78, O at 1.81 Å", "the_host_cells_atoms_by_number_of_bonds_in_r2scan": {"Al": {"4": 24, "5": 19, "6": 1}, "O": {"2": 4, "3": 59, "4": 3}}, "structure_before_relaxing_made_from_the_r2scan_host": {"lattice_angstrom": [[10.36, -0.039, 0.271], [-0.034, 10.699, -0.003], [0.277, 0.0, 10.578]], "positions_angstrom": {"Al1": [6.64, 3.49, 2.89], "Al2": [4.87, 0.6, 7.61], "Al3": [2.27, 4.06, 1.76], "Al4": [3.29, 3.56, 9.6], "Al5": [0.26, 8.84, 6.88], "Al6": [3.86, 2.22, 3.16], "Al7": [3.17, 7.87, 3.93], "Al8": [5.97, -0.2, 2.23], "Al9": [10.06, 8.43, 10.14], "Al10": [8.07, 2.17, 9.55], "Al11": [4.71, -0.04, 4.65], "Al12": [8.14, 10.13, 8.16], "Al13": [0.46, 6.26, 5.13], "Al14": [3.46, 5.35, 4.43], "Al15": [5.37, 5.02, 0.51], "Al16": [1.55, 4.8, 7.58], "Al17": [7.13, 4.72, 5.48], "Al18": [10.1, 0.79, 10.67], "Al19": [1.89, 7.46, 0.78], "Al20": [8.29, 7.27, 4.02], "Al21": [7.85, 9.95, 4.78], "Al22": [5.95, 6.98, 3.01], "Al23": [2.87, 0.37, 9.79], "Al24": [0.23, 5.87, 2.11], "Al25": [1.54, 1.74, 7.71], "Al26": [4.91, 2.13, 0.48], "Al27": [2.73, 7.64, 8.69], "Al28": [7.89, 6.03, 0.9], "Al29": [6.01, 8.45, 6.64], "Al30": [8.56, 1.35, 2.71], "Al31": [9.77, 3.57, 4.16], "Al32": [2.48, 9.98, 6.29], "Al33": [5.62, 10.11, 9.77], "Al34": [0.95, 1.42, 2.79], "Al35": [4.57, 7.96, 0.97], "Al36": [2.71, 10.08, 2.18], "Al37": [9.54, 3.67, 7.27], "Al38": [4.51, 5.61, 7.4], "Al39": [10.14, 9.27, 2.44], "Al40": [4.81, 3.06, 5.75], "Al41": [7.15, 7.49, 9.43], "Al42": [9.93, 0.85, 5.75], "Al43": [6.22, 3.58, 8.28], "O44": [9.73, 6.1, 3.99], "O45": [8.01, 3.18, 8.09], "O46": [0.76, 10.31, 5.93], "O47": [9.71, 9.16, 8.56], "O48": [5.12, 10.07, 6.33], "O49": [7.03, 6.0, 4.34], "O50": [5.39, 2.39, 2.24], "O51": [5.5, 8.72, 2.36], "O52": [8.98, 8.91, 3.73], "O53": [2.1, 6.56, 4.51], "O54": [1.24, 0.91, 9.28], "O55": [1.8, 3.81, 10.6], "O56": [6.08, 3.57, 4.6], "O57": [1.96, 5.85, 1.54], "O58": [8.75, 4.0, 5.64], "O59": [3.99, 3.88, 0.65], "O60": [2.33, 10.07, 0.54], "O61": [8.89, 0.64, 4.27], "O62": [9.52, 5.29, 1.0], "O63": [4.83, 7.33, 7.3], "O64": [8.72, 0.54, 9.47], "O65": [9.81, 9.76, 0.74], "O66": [3.24, 9.4, 4.8], "O67": [7.5, 0.5, 1.72], "O68": [6.82, 5.84, 10.0], "O69": [4.52, 6.76, 4.11], "O70": [0.61, 4.18, 2.72], "O71": [6.48, 0.24, 8.48], "O72": [6.27, 4.9, 6.99], "O73": [6.35, -0.06, 4.04], "O74": [3.4, 4.04, 3.31], "O75": [10.36, 2.04, 7.15], "O76": [5.26, 6.37, 12.15], "O77": [8.5, 10.51, 6.46], "O78": [2.94, 0.8, 7.09], "O79": [3.82, 1.87, 9.85], "O80": [7.62, 7.09, 2.31], "O81": [2.41, 2.12, 2.14], "O82": [4.13, 1.72, 4.85], "O83": [1.13, 10.33, 2.92], "O84": [2.72, 6.01, 7.96], "O85": [10.08, 7.45, 6.29], "O86": [6.79, 4.61, 1.56], "O87": [3.88, 4.59, 5.97], "O88": [6.04, 8.53, 10.32], "O89": [5.19, 0.34, 0.63], "O90": [4.09, 0.24, 2.92], "O91": [7.08, 8.35, 5.21], "O92": [0.41, 2.14, 4.32], "O93": [2.04, 8.68, 7.39], "O94": [2.98, 8.29, 2.2], "O95": [10.09, 1.34, 1.84], "O96": [8.33, 3.04, 3.17], "O97": [6.45, 2.78, 9.97], "O98": [4.09, 10.17, 8.88], "O99": [7.21, 8.49, 7.98], "O100": [10.36, 4.52, 8.72], "O101": [8.67, 7.4, 10.3], "O102": [3.35, 7.56, -0.3], "O103": [0.7, 4.76, 6.04], "O104": [5.34, 2.32, 7.24], "O105": [2.33, 3.29, 8.04], "O106": [1.25, 7.65, 9.76], "O107": [4.68, 4.48, 8.83], "O108": [9.48, 2.62, 10.47], "O109": [10.73, 7.66, 2.03], "Eu110": [10.46, 4.06, 10.46]}}, "gap_in_hse06_ev": 5.53, "gap_in_r2scan_ev": 4.41, "levels": [{"charges": "+1/0", "above_valence_edge_in_hse06_ev": 1.19, "below_conduction_edge_in_hse06_ev": 4.34, "above_valence_edge_in_r2scan_ev": 0.44, "notes_on_hse06": ["Here a carrier lies mainly on the film's atoms beyond the defect's first neighbours at charge +1, in a trap that the film has anyway or that the defect made."]}, {"charges": "0/−1", "above_valence_edge_in_hse06_ev": 3.99, "below_conduction_edge_in_hse06_ev": 1.53, "above_valence_edge_in_r2scan_ev": 2.94}], "vertical_levels": [{"from_charge": "0", "to_charge": "−1", "above_valence_edge_in_hse06_ev": 5.12, "below_conduction_edge_in_hse06_ev": 0.41}, {"from_charge": "−1", "to_charge": "0", "above_valence_edge_in_hse06_ev": 2.76, "below_conduction_edge_in_hse06_ev": 2.77}], "states_in_hse06": [{"charge": "+1", "unpaired_electrons": 7, "carriers": "some trapped elsewhere in the film", "lowest_of_the_charges_tried_at_fermi_levels": "below 1.19 eV", "formation_energy_in_r2scan_ev": 1.15, "correction_included_in_hse06_ev": 0.49, "bonds_of_the_added_Eu": "O at 2.10, O at 2.11, O at 2.18, O at 2.27 Å", "atoms_with_most_spin": [{"atom": "Eu110", "spin": 6.01}, {"atom": "O51", "spin": 0.85, "from_the_added_atom_angstrom": 7.1, "bonds": "Al at 1.88, Al at 1.91 Å"}], "other_minima": [{"uncorrected_energy_over_this_in_hse06_ev": 0.64, "unpaired_electrons": 7}, {"uncorrected_energy_over_this_in_hse06_ev": 0.93, "unpaired_electrons": 7, "carriers": "on or beside the defect"}], "unpaired_electrons_tried_in_either_method": [7], "starts": {"HSE06": 3, "r²SCAN": 10}, "largest_force_ev_per_angstrom": 0.05, "relaxed_positions_of_atoms_that_moved_over_0.15_angstrom": {"Al1": [6.63, 3.33, 3.04], "Al5": [0.36, 8.72, 6.86], "Al7": [3.31, 7.84, 3.87], "Al8": [5.91, 0.16, 2.23], "Al10": [7.82, 1.82, 9.5], "Al14": [3.04, 5.26, 4.59], "Al16": [1.64, 4.72, 7.24], "Al17": [7.21, 4.64, 5.59], "Al20": [8.09, 7.32, 4.06], "Al22": [5.84, 6.2, 3.05], "Al24": [0.19, 5.98, 2.22], "Al28": [7.79, 6.43, 1.01], "Al37": [9.37, 3.33, 7.27], "Al42": [10.01, 0.72, 5.66], "O44": [9.63, 6.21, 4.03], "O45": [7.88, 2.9, 8.05], "O46": [0.8, 10.14, 5.84], "O49": [7.04, 5.89, 4.45], "O50": [5.39, 2.26, 2.33], "O51": [5.41, 9.01, 2.22], "O53": [2.0, 6.8, 4.31], "O55": [1.93, 3.73, 10.63], "O56": [6.18, 3.44, 4.75], "O62": [9.24, 5.58, 1.32], "O64": [8.74, 0.31, 9.49], "O66": [3.4, 9.33, 4.84], "O67": [7.49, 0.64, 1.65], "O68": [6.9, 5.89, 10.21], "O69": [4.43, 6.52, 4.11], "O71": [6.54, 0.43, 8.58], "O75": [10.39, 1.88, 7.09], "O76": [5.1, 6.42, 12.09], "O80": [7.2, 7.24, 2.44], "O85": [10.16, 7.23, 6.51], "O86": [6.41, 4.72, 2.03], "O100": [10.33, 4.53, 8.12], "O101": [8.59, 7.62, 10.36], "O103": [1.36, 4.83, 5.51], "O108": [9.27, 2.44, 10.34], "Eu110": [10.33, 4.26, 10.37]}}, {"charge": "0", "unpaired_electrons": 6, "carriers": "on or beside the defect", "lowest_of_the_charges_tried_at_fermi_levels": "above 1.19 eV and below 3.99 eV", "formation_energy_in_r2scan_ev": 1.58, "bonds_of_the_added_Eu": "O at 2.10, O at 2.11, O at 2.17, O at 2.26 Å", "atoms_with_most_spin": [{"atom": "Eu110", "spin": 6.01}], "unpaired_electrons_tried_in_either_method": [6], "starts": {"HSE06": 1, "r²SCAN": 12}, "largest_force_ev_per_angstrom": 0.009, "relaxed_positions_of_atoms_that_moved_over_0.15_angstrom": {"Al1": [6.63, 3.38, 3.02], "Al5": [0.35, 8.67, 6.88], "Al7": [3.32, 7.83, 3.82], "Al8": [5.85, 0.02, 2.22], "Al10": [7.83, 1.81, 9.51], "Al14": [3.06, 5.28, 4.6], "Al16": [1.65, 4.7, 7.23], "Al17": [7.26, 4.66, 5.58], "Al20": [8.12, 7.37, 4.05], "Al22": [5.86, 6.27, 3.07], "Al24": [0.09, 5.94, 2.21], "Al27": [2.6, 7.5, 8.7], "Al28": [7.74, 6.42, 1.04], "Al31": [9.81, 3.4, 4.14], "Al34": [1.04, 1.31, 2.7], "Al35": [4.4, 8.03, 0.93], "Al36": [2.95, 9.95, 2.19], "Al37": [9.39, 3.3, 7.25], "Al42": [10.01, 0.69, 5.66], "O44": [9.64, 6.28, 4.05], "O45": [7.91, 2.9, 8.06], "O46": [0.78, 10.09, 5.83], "O51": [4.89, 9.17, 2.18], "O53": [2.04, 6.82, 4.4], "O56": [6.23, 3.48, 4.74], "O57": [1.74, 5.78, 1.43], "O58": [8.91, 3.92, 5.64], "O60": [2.51, 10.09, 0.56], "O62": [9.15, 5.49, 1.33], "O64": [8.77, 0.32, 9.48], "O66": [3.39, 9.35, 4.79], "O68": [6.85, 5.91, 10.21], "O69": [4.46, 6.54, 4.13], "O71": [6.56, 0.42, 8.59], "O72": [6.39, 4.87, 7.09], "O75": [10.41, 1.85, 7.08], "O76": [5.1, 6.47, 12.12], "O80": [7.22, 7.29, 2.46], "O85": [10.18, 7.16, 6.56], "O86": [6.43, 4.8, 2.03], "O89": [5.19, 0.52, 0.6], "O90": [3.95, 0.47, 3.03], "O92": [0.49, 2.01, 4.25], "O94": [2.79, 8.14, 2.16], "O100": [10.34, 4.5, 8.1], "O101": [8.56, 7.61, 10.38], "O103": [1.38, 4.79, 5.5], "O106": [1.11, 7.49, 9.73], "O108": [9.28, 2.43, 10.39], "Eu110": [10.32, 4.27, 10.35]}}, {"charge": "−1", "unpaired_electrons": 7, "carriers": "on or beside the defect", "lowest_of_the_charges_tried_at_fermi_levels": "above 3.99 eV", "formation_energy_in_r2scan_ev": 4.52, "correction_included_in_hse06_ev": -0.09, "bonds_of_the_added_Eu": "O at 2.24, O at 2.27, O at 2.27, O at 2.34 Å", "atoms_with_most_spin": [{"atom": "Eu110", "spin": 6.91}], "unpaired_electrons_tried_in_either_method": [7], "starts": {"HSE06": 1, "r²SCAN": 14}, "largest_force_ev_per_angstrom": 0.022, "relaxed_positions_of_atoms_that_moved_over_0.15_angstrom": {"Al1": [6.63, 3.37, 3.02], "Al5": [0.34, 8.67, 6.89], "Al7": [3.31, 7.83, 3.82], "Al8": [5.84, 0.02, 2.22], "Al10": [7.91, 1.86, 9.54], "Al14": [3.06, 5.28, 4.59], "Al15": [5.3, 5.09, 0.64], "Al16": [1.65, 4.68, 7.21], "Al17": [7.26, 4.64, 5.58], "Al20": [8.12, 7.36, 4.05], "Al22": [5.85, 6.27, 3.09], "Al24": [0.07, 5.93, 2.24], "Al27": [2.59, 7.49, 8.69], "Al28": [7.74, 6.45, 1.07], "Al31": [9.8, 3.36, 4.12], "Al34": [1.05, 1.29, 2.72], "Al35": [4.39, 8.02, 0.93], "Al36": [2.96, 9.94, 2.19], "Al37": [9.4, 3.29, 7.23], "Al42": [10.0, 0.67, 5.67], "O44": [9.65, 6.31, 4.08], "O45": [7.92, 2.87, 8.04], "O46": [0.77, 10.07, 5.83], "O49": [7.07, 5.92, 4.47], "O51": [4.87, 9.17, 2.18], "O53": [2.03, 6.82, 4.4], "O55": [1.94, 3.71, 10.61], "O56": [6.23, 3.46, 4.74], "O57": [1.73, 5.78, 1.47], "O58": [8.9, 3.88, 5.61], "O60": [2.51, 10.1, 0.57], "O62": [9.08, 5.51, 1.48], "O64": [8.74, 0.31, 9.48], "O68": [6.84, 5.92, 10.24], "O69": [4.45, 6.55, 4.15], "O72": [6.4, 4.84, 7.09], "O75": [10.4, 1.82, 7.08], "O76": [5.07, 6.47, 12.14], "O80": [7.18, 7.32, 2.48], "O83": [1.24, 10.24, 2.87], "O85": [10.19, 7.15, 6.57], "O86": [6.4, 4.8, 2.07], "O89": [5.2, 0.5, 0.59], "O90": [3.95, 0.46, 3.02], "O92": [0.49, 1.98, 4.26], "O94": [2.79, 8.13, 2.15], "O100": [10.33, 4.52, 7.95], "O101": [8.55, 7.62, 10.39], "O102": [3.21, 7.51, -0.35], "O103": [1.43, 4.79, 5.47], "O106": [1.11, 7.5, 9.73], "O108": [9.3, 2.4, 10.44], "Eu110": [10.29, 4.44, 10.29]}}]}